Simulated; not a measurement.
{"material": "amorphous SiO₂/largely crystalline HfO₂ with an oxide layer of 75% W and 25% Na", "family": "dipole layers between amorphous silica and largely crystalline hafnia", "design": {"dopant": "W", "codopant": "Na", "share": 25}, "added_cations_1e14_per_cm2": {"Na": 1.81, "W": 5.44}, "method": "Learned potentials made this structure. NEP89 quenched the two films, and PET-MAD relaxed them, and then, with every mass set to 25 u, melted the middle of the stack at 5000 K, held it at 3200 K for 4.5 ps, cooled it to 1400 K in 9 ps and then to 100 K, and relaxed it. r²SCAN at 500 eV (PAW, Γ point, dipole correction) then relaxed it for up to 12 steps, towards 0.12 eV/Å. Atoms tagged 0 stayed where the potentials put them, and those tagged 2 moved as one body. The undoped stacks' and crystalline oxides' values were calculated beforehand in the DFT code, with the same PAW files. A threshold shift is the vacuum step of a blank, which is the same stack with a layer of HfO₂, less this stack's.", "check_against_measurements": "This method missed its check: for six elements, differences between mean shifts were 0.32 V off, where 0.25 was allowed and predicting no change gives 0.44. That supports a large change's direction, and not its size. The other quantities are unchecked. No measured shift was compared for Na. No measured shift was compared for W.", "limits": "There is no silicon channel, gate metal or fixed charge, and the layer was put at the interface by hand. The potentials have no explicit long-range electrostatics. PET-MAD's energies favour large dipoles more than r²SCAN's do, so it probably exaggerates differences between layers. The slab's free faces can set its gap. The melt's height is fixed by an assumed volume for each oxide, which the added thickness mostly repeats.", "note": "This is one small glass. Its step scatters from glass to glass by 0.6 to 1.2 V, depending on the layer, so only the mean of many is a prediction. A state's shares are as the DFT code divides it among the atoms, and another division would give other shares.", "zero_of_the_shifts": "The blank only adds HfO₂ to HfO₂, which should shift nothing, yet its vacuum step lies 0.26 ± 0.05 V from that of the stack with no layer, for an unknown cause. So the zero of these shifts is unsure by about that much, and those from the blank were mostly more negative than the measured ones.", "threshold_shift_of_all_cells_V": {"mean": -0.614, "standard_error": 0.08, "cells": 126, "mean_from_the_stack_with_no_layer": -0.355}, "r2SCAN": {"vacuum_step_hafnia_less_silica_eV": -1.052, "slab_gap_eV": 2.974, "highest_filled_state_shares": {"O": 0.96, "Si": 0.0, "Hf": 0.04, "W": 0.0, "Na": 0.0}, "lowest_empty_state_shares": {"O": 0.38, "Si": 0.0, "Hf": 0.06, "W": 0.56, "Na": 0.0}, "threshold_shift_V": 0.086, "largest_force_left_eV_per_angstrom": 0.115, "dopants": {"Na": {"effective_coordination_number": 4.24, "oxygen_bond_angstrom": 2.405, "share_of_its_oxygens_on_Si": 0.0, "share_of_its_oxygens_on_Hf": 0.78}, "W": {"effective_coordination_number": 4.37, "oxygen_bond_angstrom": 1.829, "share_of_its_oxygens_on_Si": 0.0, "share_of_its_oxygens_on_Hf": 0.78}}, "Si_O_Si_bridges": 47, "oxygens_on_one_Si": 2, "O_O_bonds": 0}, "HSE06_on_that_structure": {"vacuum_step_hafnia_less_silica_eV": -1.127, "slab_gap_eV": 4.055}, "structure_from_the_learned_potentials": {"cell_angstrom": [10.5, 10.5, 30.0], "elements": "O Si Si Si O O O Si O O O O O O O Si O O Si Si O O Si O O Si O O Si O Si O Si O Si O O O Si O O O O O Si Si O O O Si O O O O Si O O Si O O O O O Si O Si O Si Si Si O O O O Hf O O O Hf Hf O Hf O Hf Hf O O Hf O O O O Hf O O O O Hf Hf O O O Hf O O Hf O O O O Hf O Hf Hf O O Hf Hf Hf O O O O O O O O O Hf O O Hf Hf Hf Hf O O O O Hf O O O O W O O O O O Na Na W O O W O O O O O O O W O W W O O O O", "tags": "000101011001010100111011011100010111100000010000100101010111101011000101121212111112222212121112122222221121222112121211212212111121221211222111111111111111111111111111111", "positions_angstrom": [[7.743, 0.365, 5.517], [9.655, 6.299, 8.136], [7.18, 1.645, 6.392], [8.365, 6.632, 10.865], [1.966, 5.513, 5.719], [2.882, 3.968, 9.704], [10.245, 7.582, 7.351], [2.442, 9.293, 10.272], [2.782, 3.15, 12.282], [6.762, 8.245, 5.322], [7.498, 1.3, 7.97], [1.796, 0.207, 10.797], [8.402, 5.485, 7.485], [5.951, 9.493, 12.38], [0.429, 5.288, 8.057], [1.181, 2.853, 12.226], [3.124, 0.401, 6.743], [3.268, 7.054, 7.481], [2.205, 7.175, 12.292], [3.322, 4.321, 11.222], [7.04, 5.877, 10.322], [9.973, 4.476, 5.766], [5.527, 5.918, 10.834], [5.441, 7.067, 11.94], [5.882, 6.712, 7.31], [9.305, 4.308, 12.816], [8.108, 8.084, 11.568], [7.198, 10.06, 10.086], [1.796, 0.036, 7.613], [5.55, 1.588, 6.193], [4.544, 6.226, 8.068], [1.674, 8.057, 11.006], [3.195, 3.532, 8.16], [9.33, 6.834, 9.603], [9.345, 1.353, 12.086], [0.342, 1.558, 12.84], [8.698, 2.86, 12.322], [1.057, 1.199, 8.508], [6.973, 10.341, 8.519], [4.412, 6.795, 5.183], [4.245, 4.676, 7.686], [9.366, 8.758, 5.331], [4.045, 2.17, 8.268], [2.735, 5.758, 11.681], [7.913, 9.271, 5.912], [8.308, 4.665, 6.088], [7.144, 5.593, 5.284], [2.264, 9.379, 8.659], [0.876, 2.738, 10.638], [2.872, 6.86, 5.904], [5.365, 10.351, 8.161], [4.611, 6.477, 9.628], [7.734, 9.245, 7.56], [4.019, 9.165, 10.678], [6.051, 6.814, 5.698], [9.71, 0.899, 10.545], [7.751, 3.126, 6.062], [7.414, 9.565, 11.631], [0.461, 4.151, 12.869], [3.404, 8.145, 12.95], [1.117, 6.823, 13.392], [1.903, 3.441, 7.148], [9.014, 5.528, 11.826], [0.908, 4.65, 6.625], [9.129, 4.876, 14.303], [4.701, 8.505, 12.013], [0.64, 10.018, 6.642], [0.274, 8.526, 6.151], [4.538, 0.976, 7.311], [0.737, 1.224, 10.075], [1.712, 7.989, 5.513], [8.313, 0.156, 12.487], [6.212, 4.055, 21.076], [2.063, 5.795, 22.996], [10.306, 2.421, 20.65], [10.036, 2.3, 22.789], [0.919, 6.31, 19.167], [2.064, 9.296, 22.999], [4.32, 1.968, 20.812], [2.099, 5.603, 20.664], [2.451, 2.039, 16.904], [7.543, 5.592, 20.746], [0.919, 9.917, 14.581], [3.529, 9.294, 24.396], [6.194, 0.551, 23.294], [7.309, 2.303, 22.997], [4.781, 5.801, 22.812], [6.194, 7.549, 23.294], [0.74, 0.603, 21.157], [4.824, 0.548, 24.769], [6.985, 4.83, 16.058], [7.64, 4.051, 24.813], [1.915, 9.444, 20.604], [3.337, 3.696, 20.372], [8.931, 7.424, 17.818], [7.306, 9.301, 22.999], [9.249, 10.298, 16.428], [3.529, 2.294, 24.396], [8.786, 2.3, 24.377], [10.078, 7.55, 24.744], [7.638, 0.552, 24.812], [10.035, 5.799, 22.789], [3.528, 5.795, 24.394], [4.781, 9.3, 22.813], [9.893, 7.558, 15.315], [8.39, 5.248, 17.441], [2.381, 7.544, 24.812], [1.905, 4.366, 15.463], [2.381, 4.045, 24.812], [4.825, 7.546, 24.769], [0.949, 0.545, 23.277], [6.362, 5.764, 18.923], [3.068, 8.317, 17.221], [0.949, 4.044, 23.274], [8.851, 7.438, 20.781], [2.381, 0.544, 24.817], [8.754, 1.624, 17.275], [8.786, 5.798, 24.376], [0.342, 5.756, 14.89], [6.689, 9.683, 15.574], [10.08, 4.046, 24.745], [6.29, 7.346, 21.047], [10.077, 0.549, 24.745], [4.825, 4.048, 24.77], [5.291, 2.599, 19.085], [4.782, 2.301, 22.813], [8.975, 1.318, 19.453], [10.387, 2.412, 16.352], [5.226, 7.474, 19.396], [7.719, 2.226, 15.63], [2.064, 2.293, 22.998], [4.486, 4.43, 18.83], [0.949, 7.546, 23.274], [8.785, 9.299, 24.377], [7.221, 2.378, 19.91], [7.308, 5.8, 22.997], [5.227, 1.56, 16.081], [0.886, 4.089, 21.204], [7.639, 7.549, 24.811], [6.194, 4.05, 23.295], [10.034, 9.299, 22.789], [4.198, 5.705, 14.539], [3.296, 0.38, 20.551], [1.176, 9.065, 17.181], [6.187, 3.212, 15.597], [4.945, 4.475, 11.282], [8.606, 3.504, 20.859], [9.0, 5.464, 19.366], [10.24, 5.019, 16.794], [5.628, 8.965, 18.114], [8.683, 9.766, 20.949], [2.894, 0.831, 14.996], [1.288, 3.27, 17.193], [4.652, 4.052, 16.674], [6.212, 1.014, 21.041], [10.498, 9.173, 15.828], [1.626, 7.52, 21.275], [3.906, 6.085, 19.959], [2.123, 6.856, 16.039], [5.765, 3.373, 13.968], [0.669, 2.9, 18.843], [6.963, 0.75, 17.904], [0.167, 8.975, 19.538], [9.904, 7.322, 19.322], [3.193, 8.535, 19.194], [3.426, 5.444, 16.025], [5.748, 10.36, 16.804], [7.94, 3.355, 18.097], [4.288, 6.638, 17.336], [2.591, 4.593, 17.935], [3.941, 9.796, 16.3]]}, "structure_after_r2SCAN": {"cell_angstrom": [10.5, 10.5, 30.0], "elements": "O Si Si Si O O O Si O O O O O O O Si O O Si Si O O Si O O Si O O Si O Si O Si O Si O O O Si O O O O O Si Si O O O Si O O O O Si O O Si O O O O O Si O Si O Si Si Si O O O O Hf O O O Hf Hf O Hf O Hf Hf O O Hf O O O O Hf O O O O Hf Hf O O O Hf O O Hf O O O O Hf O Hf Hf O O Hf Hf Hf O O O O O O O O O Hf O O Hf Hf Hf Hf O O O O Hf O O O O W O O O O O Na Na W O O W O O O O O O O W O W W O O O O", "tags": "000101011001010100111011011100010111100000010000100101010111101011000101121212111112222212121112122222221121222112121211212212111121221211222111111111111111111111111111111", "positions_angstrom": [[7.743, 0.365, 5.517], [9.655, 6.299, 8.136], [7.18, 1.645, 6.392], [8.319, 6.646, 10.86], [1.966, 5.513, 5.719], [2.874, 3.988, 9.7], [10.245, 7.582, 7.351], [2.408, 9.288, 10.281], [2.721, 3.192, 12.26], [6.762, 8.245, 5.322], [7.498, 1.3, 7.97], [1.772, 0.207, 10.8], [8.402, 5.485, 7.485], [5.92, 9.501, 12.378], [0.429, 5.288, 8.057], [1.127, 2.912, 12.165], [3.124, 0.401, 6.743], [3.268, 7.054, 7.481], [2.145, 7.188, 12.335], [3.289, 4.358, 11.224], [6.993, 5.92, 10.282], [9.973, 4.476, 5.766], [5.492, 5.948, 10.829], [5.398, 7.075, 11.954], [5.882, 6.712, 7.31], [9.232, 4.303, 12.818], [8.077, 8.106, 11.542], [7.181, 10.083, 10.088], [1.796, 0.036, 7.613], [5.55, 1.588, 6.193], [4.544, 6.226, 8.068], [1.624, 8.073, 11.039], [3.195, 3.532, 8.16], [9.334, 6.79, 9.624], [9.321, 1.352, 12.088], [0.331, 1.606, 12.827], [8.65, 2.848, 12.309], [1.057, 1.199, 8.508], [6.973, 10.341, 8.519], [4.412, 6.795, 5.183], [4.245, 4.676, 7.686], [9.366, 8.758, 5.331], [4.045, 2.17, 8.268], [2.685, 5.783, 11.708], [7.913, 9.271, 5.912], [8.308, 4.665, 6.088], [7.144, 5.593, 5.284], [2.264, 9.379, 8.659], [0.842, 2.742, 10.586], [2.872, 6.86, 5.904], [5.365, 10.351, 8.161], [4.571, 6.497, 9.626], [7.734, 9.245, 7.56], [3.979, 9.161, 10.697], [6.051, 6.814, 5.698], [9.699, 0.889, 10.554], [7.751, 3.126, 6.062], [7.379, 9.581, 11.63], [0.379, 4.208, 12.748], [3.356, 8.157, 12.969], [1.043, 6.849, 13.455], [1.903, 3.441, 7.148], [8.865, 5.566, 11.907], [0.908, 4.65, 6.625], [9.064, 4.778, 14.339], [4.661, 8.514, 12.036], [0.64, 10.018, 6.642], [0.274, 8.526, 6.151], [4.538, 0.976, 7.311], [0.719, 1.217, 10.068], [1.712, 7.989, 5.513], [8.288, 0.158, 12.488], [5.479, 4.057, 21.201], [1.293, 5.787, 23.176], [9.612, 2.417, 20.814], [9.266, 2.292, 22.969], [0.28, 6.191, 19.376], [1.294, 9.288, 23.178], [3.595, 1.975, 20.992], [1.447, 5.582, 20.937], [1.776, 2.101, 16.891], [6.86, 5.577, 20.881], [0.061, 10.081, 14.726], [2.759, 9.286, 24.576], [5.424, 0.543, 23.474], [6.539, 2.294, 23.177], [4.011, 5.792, 22.992], [5.424, 7.541, 23.474], [-0.048, 0.571, 21.326], [4.054, 0.54, 24.949], [6.642, 4.881, 16.073], [6.869, 4.043, 24.993], [1.175, 9.438, 20.779], [2.668, 3.764, 20.639], [8.482, 7.276, 17.845], [6.536, 9.293, 23.179], [8.53, 10.117, 16.731], [2.759, 2.286, 24.576], [8.016, 2.291, 24.557], [9.308, 7.542, 24.924], [6.868, 0.544, 24.992], [9.264, 5.791, 22.969], [2.758, 5.786, 24.574], [4.011, 9.292, 22.993], [9.487, 7.518, 15.351], [8.027, 5.106, 17.498], [1.611, 7.536, 24.992], [1.577, 4.423, 15.549], [1.611, 4.036, 24.992], [4.054, 7.538, 24.949], [0.179, 0.537, 23.457], [5.654, 5.809, 19.178], [2.568, 8.417, 17.413], [0.179, 4.036, 23.454], [8.162, 7.399, 20.838], [1.611, 0.536, 24.997], [8.078, 1.492, 17.444], [8.016, 5.79, 24.556], [0.143, 5.869, 14.946], [5.98, 9.792, 15.73], [9.309, 4.038, 24.925], [5.597, 7.376, 21.253], [9.306, 0.541, 24.924], [4.054, 4.04, 24.95], [4.547, 2.586, 19.266], [4.012, 2.293, 22.993], [8.314, 1.329, 19.575], [9.697, 2.38, 16.732], [4.524, 7.52, 19.608], [7.143, 2.155, 15.744], [1.294, 2.285, 23.178], [3.896, 4.487, 19.116], [0.178, 7.538, 23.454], [8.015, 9.291, 24.557], [6.497, 2.336, 20.018], [6.538, 5.792, 23.177], [4.633, 1.71, 16.28], [0.162, 4.086, 21.394], [6.869, 7.541, 24.991], [5.424, 4.042, 23.475], [9.264, 9.291, 22.969], [3.845, 5.871, 14.818], [2.52, 0.422, 20.775], [0.646, 9.124, 17.24], [5.722, 3.289, 15.76], [4.911, 4.51, 11.297], [7.873, 3.473, 20.986], [8.32, 5.404, 19.463], [9.928, 4.933, 16.915], [4.692, 9.037, 18.217], [7.996, 9.717, 21.101], [2.007, 0.862, 14.978], [0.68, 3.323, 17.425], [4.277, 4.185, 16.924], [5.481, 1.026, 21.216], [9.864, 9.165, 16.001], [0.825, 7.518, 21.45], [3.212, 6.156, 20.197], [1.67, 6.898, 16.24], [5.246, 3.414, 14.145], [0.22, 2.844, 19.095], [6.228, 0.728, 18.151], [-0.5, 8.939, 19.606], [9.31, 7.255, 19.446], [2.437, 8.56, 19.399], [3.007, 5.472, 16.24], [5.002, 10.489, 16.923], [7.224, 3.316, 18.173], [3.713, 6.68, 17.624], [2.075, 4.554, 18.095], [3.228, 9.956, 16.364]]}, "run_times": ["melt and quench of 2 cells with the learned potential PET-MAD, 64 runs (171 atoms): 2,325 to 6,696 s each on 4 vCPUs (AMD EPYC, Intel Xeon).", "r²SCAN relaxation, 127 runs (171 atoms): 141 to 1,203 s each on 16 vCPUs (AMD EPYC, Intel Xeon).", "HSE06 single point, 4 runs (171 atoms): 728 to 1,085 s each on 16 vCPUs (AMD EPYC, Intel Xeon)."]}